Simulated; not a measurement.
{"formula": "LaScGe", "space_group": "P4/nmm", "property": "relaxed structure and formation energy", "method": {"name": "r²SCAN", "program": "dft", "known_error": "On alloys and other crystals with few anions or none in our tests, it missed measured formation enthalpies by 0.05 eV per atom and volumes by 1.5% on average. Its competing phases and elements may have used any of our builds. Put on one zero, their energies agreed within 0.13 meV per atom in nine of ten, but about one magnetic run in fifty ended in another state."}, "notes": ["A learned potential took the relaxation's first steps, and DFT finished it. No distortion of lower symmetry was looked for, except any that an order of spins or orbitals brings, so the crystal may be unstable against one.", "The hull is built from a list of measured and predicted phases of these elements, in the same method. Most of those were relaxed by a learned potential and then loosely by DFT, which in a few left the potential's cell as it was.", "In our tests the cohesive energies of 22 transition metals missed by 0.4 eV per atom on average, and a compound carries its elements' errors in proportion.", "The states at the Fermi level are averaged over about 0.1 eV.", "The formation energy is relative to double hcp La, hcp Sc (ferromagnetic in r²SCAN, unlike the real metal; the moments lower that metal by about 40 meV per Sc atom) and diamond Ge.", "r²SCAN can give a metal moments that are too large, or that the real one lacks, and can choose the wrong order."], "values": {"formation_energy_eV_per_atom": -0.823, "energy_above_hull_meV_per_atom": 9, "cohesive_energy_eV_per_atom": 4.77, "band_gap_eV": 0.0, "states_at_fermi_level_per_eV_per_atom": 0.59, "unenhanced_sommerfeld_coefficient_mJ_per_K2_per_mol_of_atoms": 1.4, "density_g_per_cm3": 5.47, "volume_Å3_per_atom": 25.97, "magnetic_order": "ferromagnetic", "kind_of_order_is_decided_in_this_method": true, "net_moment_μB_per_formula_unit": 1.73, "dimensions_of_bonding": 3, "is_polar": false, "nearest_neighbours_Å": {"Sc–Ge": 2.88, "La–Ge": 3.28}, "neighbours": {"La": "5 Ge (4 at 3.28 and 1 at 3.31 Å), 4 Sc at 3.63 Å and 4 La at 3.86 Å", "Sc": "4 Ge at 2.88 Å, 4 Sc at 3.11 Å and 4 La at 3.63 Å", "Ge": "4 Sc at 2.88 Å and 5 La (4 at 3.28 and 1 at 3.31 Å)"}, "lowest_mixture_of_other_formulas": [{"formula": "Sc5Ge3", "space_group": "P6_3/mcm", "share_of_atoms": 0.533, "formation_energy_eV_per_atom": -0.919, "structure_is_from": "the Materials Project"}, {"formula": "La7Ge3", "space_group": "P6_3mc", "share_of_atoms": 0.444, "formation_energy_eV_per_atom": -0.696, "structure_is_from": "Alexandria"}, {"formula": "La", "share_of_atoms": 0.022}], "energy_above_that_mixture_meV_per_atom": -24}, "structure": {"origin_choice": 2, "cell": {"a": 4.399, "c": 8.054}, "sites": [["La", "2c", 0.25, 0.25, 0.3582], ["Sc", "2a", 0.75, 0.25, 0], ["Ge", "2c", 0.25, 0.25, 0.7698]], "relaxed_in": "r²SCAN", "before_relaxation": {"source": "a calculated one from the Alexandria database", "space_group": "P4/nmm", "origin_choice": 2, "cell": {"a": 4.389, "c": 8.076}, "sites": [["La", "2c", 0.25, 0.25, 0.3547], ["Sc", "2a", 0.75, 0.25, 0], ["Ge", "2c", 0.25, 0.25, 0.7679]]}}, "notes_on_the_results": {"notes": ["The crystal lies 9 meV per atom above another structure of this formula, one from the Materials Project in space group I4/mmm. That structure has a formation energy of −0.832 eV per atom and 26.1 Å³ per atom, and is listed with 6 atoms in its primitive cell. On its own mesh of k-points, that structure's gap is zero in r²SCAN. The Materials Project or the COD lists a sample in that space group."]}, "run_times": {"relaxation_and_ground_state": ["The learned potential PET-MAD, first guess at the structure, which DFT may not use (6 atoms): 14 s on 4 vCPUs (AMD EPYC).", "r²SCAN single point, 9 runs: from 8 s (6 atoms, 192 k-points, light settings) to 33 s (6 atoms, 576 k-points, spin-polarised) on 4 vCPUs (AMD EPYC), summing to 2.8 min.", "r²SCAN single point, 9 runs (spin-polarised): from 12 s to 17 s (both of those: 12 atoms, 96 k-points, light settings) on 16 vCPUs (AMD EPYC), summing to 2.2 min.", "r²SCAN relaxation, 3 runs (spin-polarised, 5 steps): from 12 s (6 atoms, 294 k-points) to 18 s (12 atoms, 144 k-points) on 16 vCPUs (AMD EPYC), summing to 48 s.", "r²SCAN single point (6 atoms, 192 k-points, spin-polarised, light settings): 3.6 min on 4 vCPUs (AMD EPYC).", "r²SCAN single point with band energies (6 atoms, 576 k-points, bands at 148 k-points, spin-polarised): 12 s on 16 vCPUs (AMD EPYC).", "Together these used 77 vCPU-minutes."]}}